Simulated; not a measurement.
{"title": "Si in place of In, by its depth in InSb(110)", "sort": "surface segregation", "process": "epitaxy on InSb from the vapour, or its doping, pretreatment or contamination", "equation": "Si (deep) + In (shallow) → Si (shallow) + In (deep)", "surface": "InSb(110): unreconstructed, and the face of cleavage rather than the usual one of growth. It is clean.", "series": [{"series": "surface segregation, as the crystal changes (dopant: Si; its sublattice: cation sites; face: (110); cover: none)", "what_changes": "the crystal", "here": "InSb"}, {"series": "surface segregation, as the dopant changes (its sublattice: cation sites; crystal: InSb; face: (110); cover: none)", "what_changes": "the dopant", "here": "Si"}, {"series": "surface segregation, as its sublattice changes (dopant: Si; crystal: InSb; face: (110); cover: none)", "what_changes": "its sublattice", "here": "cation sites"}], "method": {"slab": "The slab has 9 atomic layers, and was built at the bulk's r²SCAN+rVV10 lattice constants. Its lowest layer is held, as is the underside's ending of H. The top's reconstruction and cover were chosen, and weren't tested against others. The dopant was relaxed from the lattice's sites, and from those with four neighbours in the lattice also with one bond stretched. No other form, such as an interstitial, was searched for. For this record DFT relaxed all but the 24 held atoms of the slab's 120 (In₅₃SiSb₅₄H₁₂), in a periodic cell of 13.83 by 13.04 Å at 90° (1.80 nm²) that is 32.5 Å high.", "dft": "Plane-wave PAW DFT in our DFT code, with a cutoff of 510 eV (around which the plane waves fade out), a 2×2 mesh of k-points shifted from Γ by 0.5 and 0.5 of a step, Gaussian smearing of 0.02 eV and a dipole correction. Structures were converged on r²SCAN+rVV10's own forces, to 0.03 eV/Å unless a doubt says otherwise, by our optimiser, in which a learned potential only chooses the next point. Each energy is then a single point with a search for lower electronic states, magnetic ones included. The values in HSE06-D3(BJ), rev-vdW-DF2 and RPBE are such single points on r²SCAN+rVV10's structures, and not those methods' own minima or saddles. RPBE has no dispersion term, so can put a state that dispersion binds, as it does a large adsorbed molecule, far too high. The values on a finer k-mesh are single points on the same structures.", "search": "Each slab was relaxed by DFT from the built lattice, with no search for rebuilt forms, so a lower form may exist.", "warnings": "The optimiser's points go through the program's interface for dynamics, which can warn of a trajectory's energy whenever the search jumps to an unrelated structure. A real change of electronic state at a given structure shows against its single point, and is then listed as a doubt."}, "known_errors": ["This sort of step missed our check against measurements. Against 6 measured segregation enthalpies on Si(001) and Ge(001), r²SCAN+rVV10 was off by 0.29 eV on average (53% of their mean size), and too low in 4. On the same structures the error was 0.30 eV (53%) in HSE06-D3(BJ), 0.26 eV (47%) in rev-vdW-DF2, 0.28 eV (51%) in RPBE. Of 9 differences over 0.3 eV between those cases, r²SCAN+rVV10 had the right sign in 8, and was off by 0.39 eV (72%) on average. The references are all one laboratory's, from growth that may not have reached equilibrium, and no compound was checked.", "On our structures, mostly of non-metals, VASP's single points repeated 133 of r²SCAN+rVV10's barriers to 0.008 eV on average (1% of their mean size), and 159 reaction energies to 0.012 eV (1%). A finer k-mesh moved such values by under 0.01 eV on average (under 1%), and by 0.17 eV at most.", "Segregation energies can depend more on the k-mesh than that average, where the dopant gives a carrier. A dopant can also give its carrier to the surface's own states, and its energy then needn't have levelled off by the deep reference's layer.", "Energies are electronic ones, extrapolated to no smearing, with no zero-point, thermal or entropy terms and no spin–orbit coupling. They hold for this slab and coverage, and the slab's size wasn't varied for this case."], "values": [{"quantity": "segregation energy to the top atomic layer", "definition": "The neutral slab's energy with the Si atom there, less that with it in the sixth atomic layer, so it's negative where the shallower site is favoured. There is one Si atom to 180 Å² of the face, so neither state is the dilute bulk's.", "eV": {"r²SCAN+rVV10": -0.5, "HSE06-D3(BJ)": -0.61, "rev-vdW-DF2": -0.23, "RPBE": -0.25, "r²SCAN+rVV10 on a finer k-mesh": -0.4}, "agreement": "The slab's 3 methods with dispersion agree on the sign, and span 0.38 eV, or 76% of r²SCAN+rVV10's value. RPBE, without dispersion, has the same sign as r²SCAN+rVV10."}, {"quantity": "segregation energy to the second atomic layer", "definition": "As for the value before, at this site.", "eV": {"r²SCAN+rVV10": -0.21, "HSE06-D3(BJ)": -0.29, "rev-vdW-DF2": -0.12, "RPBE": -0.04, "r²SCAN+rVV10 on a finer k-mesh": -0.23}, "agreement": "The slab's 3 methods with dispersion agree on the sign, and span 0.17 eV, or 81% of r²SCAN+rVV10's value. RPBE, without dispersion, has the same sign as r²SCAN+rVV10."}, {"quantity": "segregation energy to the third atomic layer", "definition": "As for the value before, at this site.", "eV": {"r²SCAN+rVV10": -0.13, "HSE06-D3(BJ)": -0.11, "rev-vdW-DF2": -0.11, "RPBE": -0.13, "r²SCAN+rVV10 on a finer k-mesh": -0.06}, "agreement": "The slab's 3 methods with dispersion agree on the sign, and span 0.02 eV, or 15% of r²SCAN+rVV10's value. RPBE, without dispersion, has the same sign as r²SCAN+rVV10."}, {"quantity": "segregation energy to the fourth atomic layer", "definition": "As for the value before, at this site.", "eV": {"r²SCAN+rVV10": -0.01, "HSE06-D3(BJ)": -0.02, "rev-vdW-DF2": 0.0, "RPBE": 0.02, "r²SCAN+rVV10 on a finer k-mesh": -0.02}, "agreement": "The slab's 3 methods with dispersion span 0.02 eV."}], "notes": ["r²SCAN+rVV10 on a finer k-mesh's values are less sure, since the program warned of the state “Si in the second atomic layer” (unconfirmed state)."], "states": {"about": "All of these are r²SCAN+rVV10's, unless a key names another method. An atom's number is its place in the cell, and a bonded neighbour is any atom within about 1.3 times the sum of the covalent radii, which at a saddle can be a mere contact. Atoms' moments are Hirshfeld's. A slab's gap and edges are those of the whole thin slab at its k-points, surface states and underside included, so they aren't the material's own. Those points omit Γ, so they can overstate even the slab's gap, and serve only to compare states. The dipole is the whole cell's, and is positive where its positive end is on top.", "each": [{"state": "Si in the top atomic layer", "formula": "In₅₃SiSb₅₄H₁₂", "forms_relaxed_by_dft": 1, "bonded_neighbours_Å": {"Si8": "Sb20 2.57, Sb5 2.60, Sb4 2.60"}, "bader_charges_e": {"Si8": 0.06}, "moments_muB": {"cell": 1.0, "Si8": 0.55}, "gap_eV": {"r²SCAN+rVV10": 0.9, "HSE06-D3(BJ)": 1.13}, "band_edges_from_the_vacuum_eV": {"r²SCAN+rVV10": {"highest_filled": -4.75, "lowest_empty": -3.85}, "HSE06-D3(BJ)": {"highest_filled": -4.83, "lowest_empty": -3.7}}, "dipole_e_Å": 0.21, "positions_Å": "Sb4 2.56 4.78 26.04; Sb5 6.66 4.79 26.04; Si8 4.61 6.28 25.45; Sb20 4.61 7.96 23.51"}, {"state": "Si in the second atomic layer", "formula": "In₅₃SiSb₅₄H₁₂", "forms_relaxed_by_dft": 2, "bonded_neighbours_Å": {"Si16": "Sb4 2.61, Sb14 2.65, Sb28 2.66, Sb13 2.68"}, "bader_charges_e": {"Si16": 0.16}, "moments_muB": {"cell": 1.0, "Si16": 0.11}, "gap_eV": {"r²SCAN+rVV10": 0.15, "HSE06-D3(BJ)": 0.27}, "band_edges_from_the_vacuum_eV": {"r²SCAN+rVV10": {"highest_filled": -3.86, "lowest_empty": -3.71}, "HSE06-D3(BJ)": {"highest_filled": -3.81, "lowest_empty": -3.54}}, "dipole_e_Å": 0.25, "positions_Å": "Sb4 2.31 4.31 25.79; Sb13 0.08 1.63 23.45; Sb14 4.53 1.67 23.43; Si16 2.31 3.11 23.48; Sb28 2.33 4.70 21.35"}, {"state": "Si in the third atomic layer", "formula": "In₅₃SiSb₅₄H₁₂", "forms_relaxed_by_dft": 2, "bonded_neighbours_Å": {"Si32": "Sb20 2.64, Sb44 2.66, Sb29 2.66, Sb28 2.66"}, "bader_charges_e": {"Si32": 0.18}, "moments_muB": {"cell": 1.0, "In8": 0.24}, "gap_eV": {"r²SCAN+rVV10": 0.22, "HSE06-D3(BJ)": 0.31}, "band_edges_from_the_vacuum_eV": {"r²SCAN+rVV10": {"highest_filled": -4.06, "lowest_empty": -3.83}, "HSE06-D3(BJ)": {"highest_filled": -3.97, "lowest_empty": -3.67}}, "dipole_e_Å": 0.14, "positions_Å": "Sb20 4.61 7.90 23.38; Sb28 2.45 4.87 21.29; Sb29 6.77 4.87 21.29; Si32 4.61 6.43 21.18; Sb44 4.61 7.94 18.99"}, {"state": "Si in the fourth atomic layer", "formula": "In₅₃SiSb₅₄H₁₂", "forms_relaxed_by_dft": 2, "bonded_neighbours_Å": {"Si40": "Sb37 2.67, Sb38 2.68, Sb52 2.68, Sb28 2.68"}, "bader_charges_e": {"Si40": 0.18}, "moments_muB": {"cell": 1.0, "Si40": 0.11}, "gap_eV": {"r²SCAN+rVV10": 0.11, "HSE06-D3(BJ)": 0.21}, "band_edges_from_the_vacuum_eV": {"r²SCAN+rVV10": {"highest_filled": -3.83, "lowest_empty": -3.72}, "HSE06-D3(BJ)": {"highest_filled": -3.76, "lowest_empty": -3.54}}, "dipole_e_Å": 0.25, "positions_Å": "Sb28 2.30 4.68 21.14; Sb37 0.12 1.61 18.91; Sb38 4.49 1.61 18.92; Si40 2.31 3.15 18.94; Sb52 2.31 4.68 16.74"}, {"state": "Si in the sixth atomic layer", "formula": "In₅₃SiSb₅₄H₁₂", "forms_relaxed_by_dft": 2, "bonded_neighbours_Å": {"Si64": "Sb62 2.68, Sb61 2.68, Sb52 2.69, Sb76 2.69"}, "bader_charges_e": {"Si64": 0.18}, "moments_muB": {"cell": 1.0, "Si64": 0.12}, "gap_eV": {"r²SCAN+rVV10": 0.13, "HSE06-D3(BJ)": 0.24}, "band_edges_from_the_vacuum_eV": {"r²SCAN+rVV10": {"highest_filled": -3.88, "lowest_empty": -3.74}, "HSE06-D3(BJ)": {"highest_filled": -3.81, "lowest_empty": -3.56}}, "dipole_e_Å": 0.2, "positions_Å": "Sb52 2.31 4.67 16.51; Sb61 0.11 1.60 14.33; Sb62 4.50 1.60 14.33; Si64 2.30 3.15 14.30; Sb76 2.31 4.69 12.09"}]}, "run_times": ["r²SCAN+rVV10 relaxation in our DFT code, with the learned potential PET-MAD choosing the steps, 9 runs (120 atoms): 368 to 1,285 s each on 32 vCPUs (AMD EPYC, Intel Xeon).", "r²SCAN+rVV10 single point in our DFT code, with a search for lower electronic states, 10 runs (120 atoms): 194 to 1,027 s each on 32 vCPUs (AMD EPYC, Intel Xeon).", "rev-vdW-DF2 single point in our DFT code, with a search for lower electronic states, 5 runs (120 atoms): 155 to 795 s each on 32 vCPUs (AMD EPYC, Intel Xeon).", "RPBE single point in our DFT code, with a search for lower electronic states, 5 runs (120 atoms): 160 to 696 s each on 32 vCPUs (AMD EPYC, Intel Xeon).", "HSE06-D3(BJ) single point in our DFT code, with a search for lower electronic states, 5 runs (120 atoms): 815 to 1,778 s each on 60 vCPUs (AMD EPYC).", "r²SCAN+rVV10 single point in our DFT code, with a search for lower electronic states, 4 runs (120 atoms): 680 to 906 s each on 60 vCPUs (AMD EPYC).", "a run of our DFT code that needed more memory (120 atoms): 1,310 s on 60 vCPUs (AMD EPYC)."]}